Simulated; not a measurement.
{"formula": "Pu2Ni2Sn", "space_group": "P4/mbm", "property": "relaxed structure and formation energy", "method": {"name": "r²SCAN", "program": "dft", "known_error": "On compounds of Pa to Cm in our tests, with or without rVV10, it missed over 50 measured formation enthalpies by 0.07 to 0.08 eV per atom and 147 volumes by 2.2% on average."}, "notes": ["A learned potential took the relaxation's first steps, and DFT finished it. No distortion of lower symmetry was looked for, except any that an order of spins or orbitals brings, so the crystal may be unstable against one.", "The values with spin–orbit coupling rest on a further run, with no atom moved and the spins started along c. All the others leave it out. With Pa to Cm we haven't tested the coupling's effect on the formation energy, which can differ much between functionals.", "The hull is built from a list of measured and predicted phases of these elements, in the same method. Most of those were relaxed by a learned potential and then loosely by DFT, which in a few left the potential's cell as it was.", "In our tests the cohesive energies of 22 transition metals missed by 0.4 eV per atom on average, and a compound carries its elements' errors in proportion.", "In our tests the cohesive energies of Th to Cm missed by up to 1 eV per atom.", "The density takes Pu's mass number as 244.", "The states at the Fermi level are averaged over about 0.1 eV.", "r²SCAN puts grey tin, the reference for Sn, about 0.1 eV per atom too far below white tin, the metal (against the real difference in Mehl et al., arXiv:2010.07168). So a metal's formation energy can be about 0.1 eV too high for each Sn atom, as our fit to measured intermetallics also finds, with a wide scatter. That changes its energy above the hull only where elemental Sn is a competing phase.", "A partly filled 5f shell has several states in r²SCAN, and a calculation can end in one that is up to 0.1 eV per atom above the lowest, with another gap and another ranking of the magnetic orders. In our tests, r²SCAN's volumes for metals with moments on plutonium ran from 6% too small to 10% too large.", "The moments on plutonium are the spins alone, without the orbital moment, which opposes the spin and is usually as large or larger. The real moments on plutonium, and their order, may be quite different, and in many such metals they vanish. With five 5f electrons plutonium's real moment is about 1 μB at most, and with six it is zero, so a larger spin here doesn't mean a larger real moment.", "Plutonium has no stable isotope, so this crystal is radioactive.", "DFT can miss strong correlation in the 5f bands of plutonium, so the real states at the Fermi level may be quite different.", "r²SCAN can give a metal moments that are too large, or that the real one lacks, and can choose the wrong order."], "caution": "Some of these results are doubtful; see the notes after them.", "values": {"formation_energy_eV_per_atom": -0.4, "energy_above_hull_meV_per_atom": 33, "cohesive_energy_eV_per_atom": 4.21, "band_gap_eV": 0.0, "states_at_fermi_level_per_eV_per_atom": 1.31, "unenhanced_sommerfeld_coefficient_mJ_per_K2_per_mol_of_atoms": 3.08, "density_g_per_cm3": 12.13, "volume_Å3_per_atom": 19.83, "magnetic_order": "antiferromagnetic", "kind_of_order_is_decided_in_this_method": true, "net_moment_μB_per_formula_unit": 0.0, "formation_energy_with_spin_orbit_eV_per_atom": -0.43, "band_gap_with_spin_orbit_eV": 0.0, "states_at_fermi_level_with_spin_orbit_per_eV_per_atom": 1.32, "dimensions_of_bonding": 3, "is_polar": false, "nearest_neighbours_Å": {"Ni–Ni": 2.52, "Pu–Ni": 2.78, "Ni–Sn": 2.92}, "neighbours": {"Pu": "6 Ni (2 at 2.78 and 4 at 2.90 Å) and 4 Sn at 3.27 Å", "Ni": "1 Ni at 2.52 Å, 6 Pu (2 at 2.78 and 4 at 2.90 Å) and 2 Sn at 2.92 Å", "Sn": "4 Ni at 2.92 Å, 8 Pu at 3.27 Å and 2 Sn at 3.68 Å"}, "shortest_distances_of_other_pairs_Å": {"Pu–Pu": 3.68}, "lowest_mixture_of_other_formulas": [{"formula": "PuNi2", "space_group": "Fd-3m", "share_of_atoms": 0.4, "formation_energy_eV_per_atom": -0.304}, {"formula": "PuNiSn", "space_group": "Pnma", "share_of_atoms": 0.4, "formation_energy_eV_per_atom": -0.483, "structure_is_by_analogy": true}, {"formula": "Pu2Sn", "space_group": "P6_3/mmc", "share_of_atoms": 0.2, "formation_energy_eV_per_atom": -0.595, "structure_is_from": "Alexandria"}], "energy_above_that_mixture_meV_per_atom": 33}, "structure": {"cell": {"a": 7.341, "c": 3.679}, "sites": [["Pu", "4g", 0.1785, 0.6785, 0], ["Ni", "4h", 0.3787, 0.8787, 0.5], ["Sn", "2b", 0, 0, 0.5]], "relaxed_in": "r²SCAN", "before_relaxation": {"source": "a calculated one from the Materials Project", "space_group": "P4/mbm", "cell": {"a": 7.311, "c": 3.716}, "sites": [["Pu", "4g", 0.1799, 0.6799, 0], ["Ni", "4h", 0.3795, 0.8795, 0.5], ["Sn", "2b", 0, 0, 0.5]]}}, "notes_on_the_results": {"notes": ["The formation energy is relative to distorted δ-Pu (not its usual form, antiferromagnetic in r²SCAN, unlike the real metal), ferromagnetic fcc Ni and grey Sn.", "Learned potentials relaxed some other structures of this formula and put them higher, and DFT didn't calculate them, so one may still be lower. The nearest is in space group Immm, and is estimated to lie about 55 meV per atom higher.", "The relaxed crystal is itself among the listed phases, one from the Materials Project, and the Materials Project or the COD lists a sample in its space group.", "In its magnetic order, a distortion shifts atoms by up to 0.03 Å, which is averaged out in the structure that is given."]}, "run_times": {"relaxation_and_ground_state": ["r²SCAN single point, 4 runs (10 atoms, spin-polarised): from 32 s (48 k-points) to 5.2 min (216 k-points, light settings) on 4 vCPUs (AMD EPYC), summing to 8.3 min.", "r²SCAN single point, 11 runs (spin-polarised): from 26 s to 5.8 min (both of those: 20 atoms, 108 k-points, light settings) on 16 vCPUs (AMD EPYC), summing to 19 min.", "r²SCAN relaxation, 2 runs (spin-polarised, 7 steps): 1.9 min (10 atoms, 192 k-points) and 4.6 min (20 atoms, 96 k-points) on 16 vCPUs (AMD EPYC).", "r²SCAN single point with band energies (20 atoms, 256 k-points, bands at 107 k-points, spin-polarised): 3.2 min on 16 vCPUs (AMD EPYC).", "r²SCAN single point with density of states (20 atoms, 45 k-points, 360-point k-mesh for the density of states, spin-polarised): 51 s on 16 vCPUs (AMD EPYC).", "r²SCAN+SOC single point with density of states (20 atoms, 45 k-points, 360-point k-mesh for the density of states): 14 min on 16 vCPUs (AMD EPYC).", "Together these used 12 vCPU-hours."]}}